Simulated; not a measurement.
{"material": "amorphous SiO₂/largely crystalline HfO₂ with an oxide layer of Ga, at 10.9×10¹⁴ cations/cm²", "family": "thinner and thicker dipole layers between amorphous silica and largely crystalline hafnia", "design": {"dopant": "Ga", "codopant": null, "share": 50, "cations": 12}, "added_cations_1e14_per_cm2": {"Ga": 10.88}, "method": "Learned potentials made this structure. NEP89 quenched the two films, and PET-MAD relaxed them, and then, with every mass set to 25 u, melted the middle of the stack at 5000 K, held it at 3200 K for 4.5 ps, cooled it to 1400 K in 9 ps and then to 100 K, and relaxed it. r²SCAN at 500 eV (PAW, Γ point, dipole correction) then relaxed it for up to 12 steps, towards 0.12 eV/Å. Atoms tagged 0 stayed where the potentials put them, and those tagged 2 moved as one body. The undoped stacks' and crystalline oxides' values were calculated beforehand in the DFT code, with the same PAW files. A threshold shift is the vacuum step of a blank, which is the same stack with a layer of HfO₂, less this stack's. The blank's layer has as many cations as this one. What HSE06 adds to the blank is taken from a blank with eight. No cell was tested for whether bonds still join the silica to the hafnia.", "check_against_measurements": "At this dose the method failed its check. With La, Al and Y, mean shifts from the blank were 0.37 V off, where predicting no shift gives 0.29, though the three came out in the measured order. From the stack with no layer, which wasn't the check's zero, they were 0.20 V off. The measured values were interpolated or scaled from other doses, and the other elements and quantities are unchecked at this one. No measured shift was compared for Ga.", "limits": "There is no silicon channel, gate metal or fixed charge, and the layer was put at the interface by hand. The potentials have no explicit long-range electrostatics. PET-MAD's energies favour large dipoles more than r²SCAN's do, so it probably exaggerates differences between layers. The slab's free faces can set its gap. The melt's height is fixed by an assumed volume for each oxide, which the added thickness mostly repeats.", "note": "This is one small glass. Its step scatters from glass to glass by 0.6 to 1.2 V, depending on the layer, so only the mean of many is a prediction. A state's shares are as the DFT code divides it among the atoms, and another division would give other shares.", "zero_of_the_shifts": "The blank only adds HfO₂ to HfO₂, which should shift nothing, yet its vacuum step lies 0.41 ± 0.05 V from that of the stack with no layer, for an unknown cause. So the zero of these shifts is unsure by about that much, and those from the blank were mostly more negative than the measured ones.", "threshold_shift_of_all_cells_V": {"mean": 0.132, "standard_error": 0.076, "cells": 128, "mean_from_the_stack_with_no_layer": 0.542}, "r2SCAN": {"vacuum_step_hafnia_less_silica_eV": -0.801, "slab_gap_eV": 3.276, "highest_filled_state_shares": {"Si": 0.0, "O": 0.95, "Hf": 0.05, "Ga": 0.0}, "lowest_empty_state_shares": {"Si": 0.01, "O": 0.5, "Hf": 0.32, "Ga": 0.17}, "threshold_shift_V": -1.021, "largest_force_left_eV_per_angstrom": 0.085, "dopants": {"Ga": {"effective_coordination_number": 4.05, "oxygen_bond_angstrom": 1.873, "share_of_its_oxygens_on_Si": 0.32, "share_of_its_oxygens_on_Hf": 0.68}}, "Si_O_Si_bridges": 42, "oxygens_on_one_Si": 12, "O_O_bonds": 0}, "structure_from_the_learned_potentials": {"cell_angstrom": [10.5, 10.5, 29.0], "elements": "Si Si Si O O O O O Si O O O O O O O O O Si O Si O O O Si O O O O O Si O Si O O Si Si O Si Si Si O O O Si O O O Si O O Si O Si Si O O O O O O O O Si O O O Si Si O Si Si Hf O O Hf Hf O Hf O O O O O O Hf O Hf O Hf Hf O O Hf Hf O O O O Hf O O Hf O O O O Hf Hf Hf O Hf O O O O O Hf O O O O O Hf O Hf Hf O Hf O O O Hf O Hf O O O O O Hf O O O O O Ga Ga Ga Ga O O Ga O O O O Ga Ga O O O O Ga O Ga Ga O O Ga O O Ga O", "tags": "101000110010010110110100101010110101100011110110011011010001100101011000122122212221121222221212122211121121112211112121112121221111222221211121111111111111111111111111111111", "positions_angstrom": [[6.666, 7.92, 10.641], [5.356, 6.507, 5.663], [5.641, 1.398, 8.875], [4.18, 5.397, 5.502], [1.628, 4.806, 5.43], [1.114, 8.47, 7.597], [5.002, 1.842, 10.286], [6.631, 3.695, 10.941], [8.049, 5.33, 5.874], [6.78, 2.412, 8.327], [2.338, 9.811, 12.017], [6.089, 2.103, 5.81], [2.906, 4.525, 7.726], [5.309, 2.426, 12.876], [0.042, 10.028, 5.798], [9.154, 3.36, 11.838], [6.98, 6.329, 10.439], [6.75, 5.894, 5.069], [3.35, 5.51, 8.95], [7.877, 9.065, 10.574], [1.043, 8.726, 6.004], [5.45, 8.156, 9.596], [2.514, 9.02, 5.445], [9.442, 9.755, 8.131], [0.076, 1.612, 9.348], [4.476, 9.098, 7.349], [1.864, 6.26, 13.013], [7.927, 3.803, 6.383], [2.294, 8.831, 14.559], [8.487, 1.21, 6.58], [9.865, 4.158, 10.61], [0.697, 8.979, 10.165], [0.017, 8.71, 8.754], [0.374, 5.059, 11.498], [3.513, 2.834, 5.789], [2.622, 10.094, 13.572], [9.132, 3.296, 13.468], [0.571, 7.324, 5.344], [4.574, 1.642, 6.162], [4.758, 7.742, 8.183], [6.069, 2.254, 11.451], [9.088, 1.044, 9.808], [6.582, 0.098, 9.119], [4.422, 7.711, 14.294], [0.358, 5.767, 5.783], [0.202, 3.171, 9.654], [1.135, 0.932, 10.349], [5.62, 6.753, 7.245], [9.351, 6.058, 8.309], [2.44, 5.615, 10.266], [9.031, 4.988, 9.499], [4.083, 9.208, 5.768], [4.828, 5.088, 9.53], [1.969, 5.174, 11.739], [9.804, 0.37, 7.002], [9.628, 7.416, 9.066], [4.896, 7.964, 5.043], [0.142, 5.61, 7.404], [4.504, 1.344, 7.767], [7.169, 1.051, 11.504], [7.386, 1.571, 18.135], [0.369, 1.413, 7.706], [4.37, 0.25, 5.344], [5.918, 5.129, 10.743], [9.456, 5.36, 5.048], [9.447, 7.117, 12.457], [3.315, 7.041, 8.349], [0.928, 10.112, 11.283], [7.774, 0.182, 10.233], [8.207, 6.273, 7.195], [3.06, 4.377, 6.102], [7.349, 2.369, 6.791], [7.642, 3.76, 18.36], [9.8, 5.258, 23.9], [6.303, 8.065, 23.956], [8.09, 7.608, 19.126], [1.053, 9.216, 23.525], [9.802, 0.008, 23.902], [8.051, 3.965, 23.529], [0.131, 10.059, 15.822], [1.052, 7.746, 22.134], [1.05, 5.221, 21.942], [2.8, 5.258, 23.896], [8.858, 3.616, 16.632], [8.1, 5.717, 18.406], [2.802, 1.382, 22.426], [3.857, 0.227, 16.321], [8.054, 9.215, 23.529], [6.299, 2.815, 23.957], [6.301, 1.379, 22.431], [1.051, 3.966, 23.524], [8.049, 2.494, 22.143], [4.055, 5.635, 18.006], [2.802, 6.632, 22.426], [8.067, 0.407, 19.8], [4.56, 10.471, 21.944], [4.69, 0.233, 18.832], [2.803, 8.068, 23.952], [4.557, 5.222, 21.944], [4.552, 3.965, 23.526], [7.028, 9.475, 18.68], [2.955, 1.24, 20.376], [2.258, 6.969, 18.422], [8.052, 7.745, 22.14], [3.116, 7.717, 16.715], [4.459, 5.312, 14.626], [8.051, 5.218, 21.946], [4.172, 4.136, 16.542], [6.008, 0.223, 17.356], [1.793, 0.817, 16.355], [4.554, 7.746, 22.138], [9.799, 1.379, 22.429], [0.765, 5.383, 18.124], [9.897, 1.023, 20.288], [6.307, 6.936, 20.143], [0.703, 8.199, 18.14], [8.051, 10.469, 21.946], [4.852, 5.64, 19.83], [6.301, 5.256, 23.903], [1.14, 2.644, 16.45], [6.197, 3.962, 16.684], [0.43, 6.846, 15.335], [1.05, 10.471, 21.942], [0.678, 9.912, 19.728], [9.805, 8.067, 23.952], [2.714, 6.736, 14.891], [4.555, 9.216, 23.527], [1.049, 2.494, 22.135], [0.333, 4.352, 16.3], [8.659, 8.005, 17.038], [2.983, 6.342, 20.225], [9.214, 3.554, 19.513], [6.303, 6.629, 22.43], [4.552, 2.496, 22.137], [9.801, 6.63, 22.428], [6.302, 0.006, 23.905], [2.803, 0.008, 23.895], [3.9, 2.822, 14.95], [2.8, 2.818, 23.95], [2.534, 8.822, 19.778], [4.6, 2.154, 19.634], [1.264, 0.374, 18.178], [9.802, 2.817, 23.954], [9.651, 6.732, 20.267], [8.432, 9.38, 14.357], [5.212, 5.404, 12.212], [10.426, 8.324, 16.475], [7.516, 8.314, 15.661], [5.671, 6.579, 13.63], [9.983, 0.131, 14.12], [10.191, 4.431, 14.19], [2.286, 5.033, 15.945], [3.799, 9.977, 20.234], [7.631, 3.709, 13.927], [5.796, 3.888, 19.559], [10.235, 10.161, 12.362], [6.424, 1.363, 15.574], [4.135, 9.023, 15.581], [10.471, 6.208, 13.557], [6.398, 8.013, 12.257], [1.719, 0.779, 14.21], [2.755, 3.902, 12.283], [6.318, 1.334, 20.423], [7.372, 3.023, 15.575], [7.292, 6.94, 14.454], [4.201, 3.92, 13.364], [9.95, 5.168, 19.444], [5.946, 9.051, 16.221], [4.238, 10.357, 13.753], [8.122, 8.11, 13.055], [9.28, 9.196, 19.682], [3.924, 2.688, 17.876], [4.904, 1.361, 14.506], [9.437, 1.874, 14.151]]}, "structure_after_r2SCAN": {"cell_angstrom": [10.5, 10.5, 29.0], "elements": "Si Si Si O O O O O Si O O O O O O O O O Si O Si O O O Si O O O O O Si O Si O O Si Si O Si Si Si O O O Si O O O Si O O Si O Si Si O O O O O O O O Si O O O Si Si O Si Si Hf O O Hf Hf O Hf O O O O O O Hf O Hf O Hf Hf O O Hf Hf O O O O Hf O O Hf O O O O Hf Hf Hf O Hf O O O O O Hf O O O O O Hf O Hf Hf O Hf O O O Hf O Hf O O O O O Hf O O O O O Ga Ga Ga Ga O O Ga O O O O Ga Ga O O O O Ga O Ga Ga O O Ga O O Ga O", "tags": "101000110010010110110100101010110101100011110110011011010001100101011000122122212221121222221212122211121121112211112121112121221111222221211121111111111111111111111111111111", "positions_angstrom": [[6.668, 7.988, 10.616], [5.356, 6.507, 5.663], [5.626, 1.423, 8.886], [4.18, 5.397, 5.502], [1.628, 4.806, 5.43], [1.114, 8.47, 7.597], [4.991, 1.909, 10.283], [6.632, 3.768, 10.917], [8.049, 5.33, 5.874], [6.78, 2.412, 8.327], [2.356, 9.906, 11.949], [6.089, 2.103, 5.81], [2.906, 4.525, 7.726], [5.282, 2.578, 12.853], [0.042, 10.028, 5.798], [9.157, 3.431, 11.808], [6.999, 6.399, 10.432], [6.75, 5.894, 5.069], [3.354, 5.517, 8.94], [7.886, 9.134, 10.587], [1.043, 8.726, 6.004], [5.448, 8.188, 9.579], [2.514, 9.02, 5.445], [9.442, 9.755, 8.131], [0.071, 1.661, 9.327], [4.476, 9.098, 7.349], [1.814, 6.428, 12.93], [7.927, 3.803, 6.383], [2.269, 9.04, 14.48], [8.487, 1.21, 6.58], [9.852, 4.208, 10.575], [0.687, 9.017, 10.16], [0.017, 8.71, 8.754], [0.328, 5.179, 11.42], [3.513, 2.834, 5.789], [2.628, 10.285, 13.485], [9.116, 3.468, 13.434], [0.571, 7.324, 5.344], [4.574, 1.642, 6.162], [4.758, 7.742, 8.183], [6.053, 2.344, 11.447], [9.083, 1.092, 9.788], [6.562, 0.128, 9.154], [4.409, 7.914, 14.208], [0.358, 5.767, 5.783], [0.202, 3.22, 9.633], [1.153, 0.985, 10.293], [5.62, 6.753, 7.245], [9.351, 6.058, 8.309], [2.436, 5.643, 10.239], [8.977, 4.982, 9.464], [4.083, 9.208, 5.768], [4.843, 5.129, 9.508], [1.913, 5.285, 11.71], [9.804, 0.37, 7.002], [9.639, 7.41, 9.072], [4.896, 7.964, 5.043], [0.142, 5.61, 7.404], [4.504, 1.344, 7.767], [7.162, 1.144, 11.503], [7.328, 1.871, 18.038], [0.369, 1.413, 7.706], [4.37, 0.25, 5.344], [5.928, 5.204, 10.723], [9.456, 5.36, 5.048], [9.395, 7.274, 12.379], [3.315, 7.041, 8.349], [0.938, 10.184, 11.239], [7.767, 0.254, 10.249], [8.207, 6.273, 7.195], [3.06, 4.377, 6.102], [7.349, 2.369, 6.791], [7.581, 4.07, 18.267], [9.757, 5.591, 23.786], [6.26, 8.398, 23.841], [8.062, 7.911, 19.035], [1.01, 9.549, 23.41], [9.759, 0.341, 23.787], [8.008, 4.298, 23.415], [0.122, 10.317, 15.729], [1.009, 8.079, 22.02], [1.007, 5.555, 21.828], [2.758, 5.591, 23.782], [8.801, 3.911, 16.548], [8.015, 6.023, 18.321], [2.759, 1.716, 22.312], [3.865, 0.474, 16.199], [8.011, 9.548, 23.415], [6.256, 3.148, 23.842], [6.258, 1.712, 22.317], [1.008, 4.299, 23.41], [8.006, 2.828, 22.028], [4.013, 5.903, 17.918], [2.76, 6.965, 22.312], [8.047, 0.715, 19.693], [4.517, 10.804, 21.829], [4.662, 0.52, 18.736], [2.76, 8.401, 23.837], [4.514, 5.556, 21.83], [4.509, 4.299, 23.412], [7.006, 9.764, 18.587], [2.904, 1.553, 20.26], [2.217, 7.227, 18.322], [8.009, 8.078, 22.026], [3.111, 7.956, 16.618], [4.405, 5.519, 14.551], [8.008, 5.552, 21.832], [4.111, 4.395, 16.479], [5.985, 0.474, 17.267], [1.788, 1.112, 16.232], [4.511, 8.079, 22.024], [9.756, 1.713, 22.315], [0.71, 5.654, 18.053], [9.872, 1.343, 20.156], [6.26, 7.268, 20.04], [0.7, 8.482, 18.022], [8.008, 10.803, 21.832], [4.825, 5.956, 19.731], [6.258, 5.589, 23.789], [1.073, 2.914, 16.349], [6.14, 4.241, 16.582], [0.377, 7.078, 15.252], [1.007, 10.804, 21.828], [0.655, 10.239, 19.616], [9.762, 8.401, 23.838], [2.684, 6.962, 14.793], [4.512, 9.549, 23.413], [1.006, 2.828, 22.021], [0.279, 4.622, 16.236], [8.647, 8.278, 16.958], [2.953, 6.652, 20.118], [9.139, 3.847, 19.425], [6.26, 6.963, 22.316], [4.509, 2.83, 22.022], [9.758, 6.964, 22.314], [6.259, 0.339, 23.791], [2.76, 0.342, 23.78], [3.838, 3.028, 14.913], [2.757, 3.151, 23.836], [2.492, 9.131, 19.693], [4.566, 2.444, 19.534], [1.275, 0.652, 18.043], [9.759, 3.151, 23.839], [9.62, 7.038, 20.153], [8.402, 9.567, 14.272], [5.199, 5.513, 12.17], [10.405, 8.59, 16.375], [7.483, 8.521, 15.59], [5.644, 6.741, 13.574], [9.953, 0.32, 14.041], [10.172, 4.625, 14.119], [2.241, 5.303, 15.893], [3.751, 10.292, 20.132], [7.619, 3.918, 13.851], [5.734, 4.193, 19.456], [10.244, 10.286, 12.312], [6.394, 1.611, 15.501], [4.124, 9.232, 15.5], [10.428, 6.405, 13.495], [6.35, 8.118, 12.214], [1.738, 0.996, 14.09], [2.677, 4.026, 12.308], [6.286, 1.65, 20.312], [7.318, 3.273, 15.508], [7.262, 7.123, 14.413], [4.165, 4.084, 13.323], [9.9, 5.448, 19.378], [5.926, 9.282, 16.142], [4.24, 10.546, 13.66], [8.085, 8.273, 12.999], [9.274, 9.51, 19.554], [3.867, 2.927, 17.772], [4.831, 1.545, 14.497], [9.415, 2.056, 14.128]]}, "run_times": ["melt and quench of 2 cells with the learned potential PET-MAD, 64 runs (174 atoms): 2,351 to 6,699 s each on 4 vCPUs (AMD EPYC, Intel Xeon).", "r²SCAN relaxation, 128 runs (174 atoms): 99 to 1,350 s each on 16 vCPUs (AMD EPYC, Intel Xeon).", "HSE06 single point, 4 runs (174 atoms): 418 to 975 s each on 16 vCPUs (AMD EPYC, Intel Xeon)."]}